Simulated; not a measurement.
{"formula": "Sr8PtN4", "space_group": "R-3m", "property": "orbital make-up of the electronic states", "method": {"name": "r²SCAN+rVV10, with Löwdin's projections of the states", "program": "our DFT code", "known_error": "In our tests on 61 crystals, our DFT code and VASP agreed within 0.05 eV on a centre and 1 point on a share nine times in ten, but another choice of orbitals often changes a share by 10 to 60% of itself, and typically moves a centre by 0.1 eV, or by 0.3 for an early metal's d and 0.7 for a metal's p."}, "notes": ["Our DFT code projects the states on free atoms' orbitals, made orthogonal by Löwdin's method, and our own script averages over energy, so counts and shares are approximate.", "A shell's centre is the mean energy of the middle 80% of its filled states, over all its element's atoms, and its marks are the means around their 10% and 90% points. Its count includes its share of the bonds, so a formally empty shell has one too.", "What a shell has below the lowest energy that is counted, as in the 2s bands of N, O and F, is left out, so its count can be short.", "Energies are from the Fermi level, and states are counted down to −12 eV. A shell may have gaps between its marks, so its centre is a mean and needn't be a level. Weight in a distant band can pull a mark far out, and the centre too.", "Densities of states are of both spins, and are converged to about 5%, except beside narrow peaks and in dips. Those at the Fermi level are averaged over about 0.1 eV, so beside a steep edge they take in its tail.", "The rest of the states lies in shells that aren't named, such as most elements' outer s, or in no orbital, as between the atoms. Most metals' empty p shells aren't projected on, so their neighbours' counts and shares take in part of that weight.", "The empty d shell of Sr is projected on for the shares, and not for the counts.", "The d shell of Sr is wide enough to take in part of the neighbours' states, so its weight at the Fermi level can be too high.", "These states are calculated without spin–orbit coupling, which would split Pt 5d."], "caution": "The crystal's structure or ground state is in some doubt; see the notes after the results.", "values": {"filled_shells": {"Pt 5d": {"electrons_per_atom": 9.6, "centre_eV": -2.21, "lower_mark_eV": -2.4, "upper_mark_eV": -1.9}, "N 2p": {"electrons_per_atom": 4.8, "centre_eV": -1.26, "lower_mark_eV": -2.0, "upper_mark_eV": -0.8}}, "states_at_the_fermi_level_per_eV_per_atom": 0.13, "mean_states_per_eV_per_atom_in_ranges_from_the_fermi_level": {"−1.5 to 0 eV": 0.91, "−0.3 to 0 eV": 0.42, "0 to 0.3 eV": 0.15, "0 to 1.5 eV": 0.22}, "shares_at_the_fermi_level_percent": {"Sr 4d": 45, "N 2p": 17, "Pt 5d": 3, "the rest": 35}, "states_at_the_fermi_level_per_eV_per_atom_of_its_element": {"Sr 4d": 0.097, "Pt 5d": 0.044, "N 2p": 0.074}}, "structure": {"cell": {"a": 7.644, "c": 21.09}, "sites": [["Sr", "6c", 0, 0, 0.229], ["Sr", "18h", 0.1645, 0.8355, 0.1014], ["Pt", "3a", 0, 0, 0], ["N", "3b", 0, 0, 0.5], ["N", "9d", 0.5, 0, 0.5]], "relaxed_in": "r²SCAN+rVV10", "starting_structure": "a calculated one from the Alexandria database"}, "ground_state": {"method": "r²SCAN+rVV10", "program": "our DFT code", "energy_above_hull_meV_per_atom": 19, "magnetic_order": "none"}, "notes_on_the_results": {"notes": ["Within 1.5 eV of the Fermi level the density of states, per eV and atom and averaged over about 0.1 eV, is highest (2.21) at −1.00 eV. It stays above half of that from −1.38 to −0.83 eV. Unaveraged, it is under 0.002, as in a gap or a very light band, from about −0.74 to −0.44 eV.", "The remaining notes are on the crystal's structure and ground state.", "The ground state's bands, in r²SCAN+rVV10, touch or overlap only slightly, and that functional can close a real gap."]}, "run_times": {"this_property": ["Our DFT code, r²SCAN+rVV10 single point with density of states, 2 runs (13 atoms, 6×6×6 k-mesh, 11×11×11 k-mesh for the density of states): 34 s each on 16 vCPUs (AMD EPYC).", "Of these, the runs added for the analysis of the shells (methods run: r²SCAN+rVV10) used 9.1 vCPU-minutes.", "Of these, the runs added for the analysis of the Fermi level (methods run: r²SCAN+rVV10) used 9.1 vCPU-minutes.", "A calculation may also rest on runs that weren't added for it."]}}